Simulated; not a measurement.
{"formula": "Ba2ZnGe2O7", "space_group": "P-42_1m", "property": "point defect", "of": {"defect": "Ni on Zn's site"}, "method": {"name": "r²SCAN supercell at one k-point, searched from several starting structures in PBEsol, relaxed in VASP, given its energies by single points in our DFT code, corrected for its size, and set against HSE06's band edges", "program": "VASP 6.6.1 for the supercells' structures, with our DFT code for their energies, our DFT code for the band edges and the permittivity, and pydefect 0.10.1 for the correction", "known_error": "Twenty-nine levels of Ti to Cu, nearly all in tetrahedral semiconductors, were 0.2 eV from measured ones on average, but both in gaps of over 3.5 eV were 0.8 too high; formation energies were 0.5 eV off for Schottky and Frenkel pairs, nearly all in halides, and a like calculation of neutral oxygen vacancies was 0.8 eV off. All those tests but the oxygen vacancies' had VASP's energies for the supercells, and not our DFT code's. The cells weren't relaxed again in our DFT code, which would usually change the energies only slightly. A capture's relaxation and emission peak are more sensitive to that."}, "notes": ["Charges from +2 to −2 were calculated, in a supercell of 48 atoms whose images lie 10.1 Å apart. There, at one mean-value k-point, away from Γ, VASP relaxed 26 defect structures with PBEsol, and then, with r²SCAN, the best at each charge that the defect held. A relaxation stops, often at its first step in the second functional, once it is predicted to gain under 4 meV more in the first or 8 meV in the second, and that gain is counted. One that runs out of steps may have up to 50 meV left. The size correction (after Kumagai and Oba) uses a static permittivity of 7.9 to 9.5 by axis.", "The remaining notes are on the crystal's structure and ground state.", "The gap in r²SCAN is typically 20 to 30% too narrow, by our tests."], "caution": "Some of these results are doubtful; see the notes after them.", "values": {"host_band_gap_eV": 5.04, "stable_charges": [2, 1, 0, -1], "transition_levels": [{"charges": "+2/+1", "above_valence_band_eV": 0.11, "below_conduction_band_eV": 4.93}, {"charges": "+1/0", "above_valence_band_eV": 2.09, "below_conduction_band_eV": 2.95}, {"charges": "0/-1", "above_valence_band_eV": 4.95, "below_conduction_band_eV": 0.09}], "formation_energy_with_fermi_level_at_valence_band_top_eV": {"+2": -1.71, "+1": -1.6, "0": 0.49, "-1": 5.44, "-2": 10.65}, "formation_energy_with_fermi_level_in_mid_gap_eV": 0.49, "growth_for_these_energies": {"favours_the_defect": "most", "chemical_potentials_from_elements_at_0_K_eV": {"Ni": 0.0, "Zn": -1.22}, "in_equilibrium_with": ["solid BaGeO₃ from OQMD", "solid NiO from the Materials Project"]}, "unpaired_electrons": {"+2": 2, "+1": 3, "0": 2, "-1": 1}, "capture_of_a_carrier": {"charge_before": 1, "captures": "electron", "zero_phonon_line_eV": 2.95, "relaxation_energy_eV": 1.04, "mean_phonon_energy_meV": 75, "huang_rhys_factor": 13.8, "classical_barrier_to_nonradiative_capture_eV": 0.88, "emission_peak_if_radiative_eV": 1.91, "emission_width_at_300_K_eV": 0.69}}, "structure": {"cell": {"a": 8.364, "c": 5.574}, "sites": [["Ba", "4e", 0.1652, 0.6652, 0.4924], ["Zn", "2a", 0, 0, 0], ["Ge", "4e", 0.3587, 0.8587, 0.0387], ["O", "2c", 0, 0.5, 0.8421], ["O", "4e", 0.3614, 0.8614, 0.7295], ["O", "8f", 0.0798, 0.183, 0.8134]], "relaxed_in": "r²SCAN", "starting_structure": "a calculated one from the Materials Project"}, "ground_state": {"method": "r²SCAN", "program": "our DFT code", "energy_above_hull_meV_per_atom": 0, "magnetic_order": "none"}, "notes_on_the_results": {"notes": ["Aligned by the mean electrostatic potential, HSE06's valence-band top lies 0.92 eV below r²SCAN's, and its conduction-band bottom 0.37 eV above r²SCAN's, whose gap is 3.75 eV with the supercell's settings. Unless it is said below, a deep level stays put while those edges move, so its depth changes by that edge's shift.", "The formation energies and levels are from single points in our DFT code with r²SCAN, at the same k-point, on the structures that VASP relaxed: the perfect cell's and the defect's at charges of +2, +1, 0, −1 and −2. The elements' energies are our DFT code's too, as the chemical potentials are. The structures, the spins, the orbitals that decide which states count and the relaxation that follows a capture are VASP's. So are r²SCAN's own gap and band edges above, and the energy by which the perfect crystal traps a carrier, which therefore compares only roughly with the energies here.", "At a charge of 0, with two unpaired electrons and 88% of the atoms' spin on one Ni, it has 4 O at 1.92 to 1.96 Å, where Zn had 4 O at 1.97 Å. At a charge of −1, with one unpaired electron and 91% of the atoms' spin on one Ni, it has 3 O at 1.89 to 2.00 Å, where Zn had 4 O at 1.97 Å (of which 1 O is now 2.55 Å away), and lies 0.5 Å off the site. At a charge of +1, with three unpaired electrons and 69% of the atoms' spin on one Ni, it has 4 O at 1.86 Å, where Zn had 4 O at 1.97 Å. At a charge of +2, with two unpaired electrons and 65% of the atoms' spin on one Ni, it has 4 O at 1.79 Å, where Zn had 4 O at 1.97 Å.", "At a charge of −2 it or the atoms near it can rearrange, but the best such structure that was found misses being stable by 0.17 eV where it comes nearest: it has 2 O at 1.85 Å, where Zn had 4 O at 1.97 Å (of which 2 O are now 2.66 Å away), and lies 1.0 Å off the site.", "At a charge of +1 the defect can capture an electron from the conduction-band bottom, which frees 2.95 eV. The atoms then move, by 3.6 amu^½ Å in mass-weighted distance, and give 1.04 eV to phonons, so the emission peaks at 1.91 eV. Of that relaxation, 0.43 eV is the correction for the cell's size, mostly for the ions' polarisation beyond it. The motion and its forces are only those within the cell. By the forces that set off that motion, the phonons' mean energy is 75 meV, and so the Huang–Rhys factor is 14. That makes the band 0.66 eV wide at half its height in the cold, and 0.69 eV at 300 K. The two states' parabolas cross 0.88 eV up, which is the classical barrier to capture without light. Any error in HSE06's gap passes into these energies. Stiff modes rule the phonons' mean energy, so the Huang–Rhys factor is a lower bound. This isn't the light of a transition within Ni's own d or f shells, which wasn't calculated. In our tests in GaN, this method's emission peaks were 0.15 to 0.9 eV too low.", "Where Ni has a partly filled d or f shell, its levels are less sure, since r²SCAN misplaces such a shell. That near the valence-band top, and at so high a charge, (+2/+1) may not lie in the gap at all, given the error of the correction for the cell's size.", "O₂ is taken as no richer than at 1000 K and 1 bar, and all else is at 0 K. With the Fermi level less than 1.60 eV above the valence-band top its energy is below zero, so it would form until it had pushed the Fermi level back.", "The level (+2/+1) lies inside r²SCAN's own valence band, and would leave the gap if it moved with that edge to HSE06's. The level (0/−1) lies inside r²SCAN's own conduction band, and would leave the gap if it moved with that edge to HSE06's. The level (0/−1) lies so near the conduction-band bottom that the charge −1 may not be stable. By this method, the last hole at a charge of +2 is bound hardly more deeply, if at all, than one that traps itself in the perfect crystal, which gains 0.68 eV with its self-interaction avoided. So it may belong or pass to the host, and that charge may not be stable. An electron that might trap itself beside it wasn't sought. Only the nearest neighbours are listed, so longer bonds may be left out. HSE06 often makes so wide a gap too narrow, by a few tenths of an eV or, in the widest, by over 2 eV, so levels may lie further from one edge or both than is given, and one just inside the true gap may be missed. The edges' error also passes into the formation energies of charged states, and of those with a shallow or localised carrier."]}, "run_times": {"this_property": ["Our DFT code, r²SCAN single point, 7 runs: from 20 s (24 atoms, 24 k-points) to 86 s (48 atoms, 1 k-point, spin-polarised, charged cell) on 4 vCPUs, summing to 7.0 min.", "Our DFT code, HSE06 single point (24 atoms, 16 k-points): 74 s on 16 vCPUs (AMD EPYC).", "Our DFT code, r²SCAN single point with band energies (24 atoms, 54 k-points, bands at 4 k-points): 30 s on 4 vCPUs (AMD EPYC).", "Our DFT code, r²SCAN DFPT Γ-point phonons, permittivity and Born charges with their ground state (24 atoms, 24 k-points, further k-points of its own for the field's response): 79 s on 16 vCPUs (AMD EPYC).", "pydefect, finite-size charge corrections, 27 runs: 2 to 3 s each on 4 vCPUs (AMD EPYC), summing to 75 s.", "Its runs, timed or not, include those on the perfect crystal, and any on an element, but not those behind its hull of competing phases."]}}